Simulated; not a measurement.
{"formula": "C13H18N4S", "space_group": "P-1", "property": "effective masses", "method": {"name": "r²SCAN+rVV10 without spin–orbit coupling or phonons, as the bare bands' conductivity masses, averaged over each edge's carriers at 300 K", "program": "The DFT code and BoltzTraP2 26.3.1"}, "notes": ["A carrier's mass is the harmonic mean over directions.", "The distance to the next band is the least at one k-point, among the states within 0.1 eV of the edge.", "A density-of-states mass gives the effective density of states at 300 K, and can lie under the conductivity mass where a band isn't parabolic.", "Values are capped at 50 mₑ. A heavier mass is only rough, and the interpolation's noise can make it far too light.", "Coordinates of k are in the reciprocal axes of the conventional cell.", "The remaining notes are on the crystal's structure and ground state.", "In a crystal of molecules, the gap in r²SCAN+rVV10 was typically 35 to 45% narrower than by G₀W₀ in our tests."], "caution": "Some of these results are doubtful; see the notes after them.", "structure": {"cell": {"a": 7.474, "b": 8.677, "c": 11.246, "alpha": 84.07, "beta": 78.96, "gamma": 65.69}, "sites": [["C", "2i", 0.0381, 0.4925, 0.3114], ["C", "2i", 0.0584, 0.7288, 0.3889], ["C", "2i", 0.1061, 0.159, 0.6613], ["C", "2i", 0.1303, 0.4008, 0.7373], ["C", "2i", 0.1338, 0.5548, 0.3763], ["C", "2i", 0.1636, 0.9729, 0.649], ["C", "2i", 0.2034, 0.2247, 0.7241], ["C", "2i", 0.2315, 0.4786, 0.8007], ["C", "2i", 0.276, 0.7284, 0.0974], ["C", "2i", 0.2941, 0.9704, 0.9598], ["C", "2i", 0.3117, 0.4396, 0.4314], ["C", "2i", 0.3966, 0.1141, 0.7696], ["C", "2i", 0.4256, 0.939, 0.3327], ["H", "2i", 0.0937, 0.357, 0.3001], ["H", "2i", 0.0859, 0.9544, 0.5826], ["H", "2i", 0.1302, 0.7799, 0.4398], ["H", "2i", 0.1568, 0.6161, 0.7969], ["H", "2i", 0.1186, 0.9169, 0.7352], ["H", "2i", 0.1228, 0.744, 0.0999], ["H", "2i", 0.2296, 0.438, 0.8963], ["H", "2i", 0.2945, 0.3245, 0.4694], ["H", "2i", 0.3227, 0.901, 0.6216], ["H", "2i", 0.2814, 0.7937, 0.1733], ["H", "2i", 0.3736, 0.5949, 0.1004], ["H", "2i", 0.3871, 0.4449, 0.7591], ["H", "2i", 0.2874, 1.0118, 0.2974], ["H", "2i", 0.3329, 0.5019, 0.5038], ["H", "2i", 0.4467, 0.4009, 0.3633], ["H", "2i", 0.4203, 0.1872, 0.8339], ["H", "2i", 0.4186, 0.8241, 0.3786], ["H", "2i", 0.4409, 1.0141, 0.399], ["N", "2i", 0.3416, 0.8032, 0.9863], ["N", "2i", 0.3882, 0.9669, 0.8429], ["N", "2i", 0.4596, 0.7081, 0.8914], ["N", "2i", 0.4892, 0.807, 0.8054], ["S", "2i", 0.1639, 0.1359, 0.048]], "relaxed_in": "r²SCAN+rVV10", "starting_structure": "a measured one from the Crystallography Open Database"}, "values": {"electron_mass_mₑ": 22, "electron_masses_by_direction_mₑ": {"at 23° from [1−10]": 9.1, "at 14° from [10−1]": "over 50", "at 22° from [110]": "over 50"}, "electron_density_of_states_mass_mₑ": 16, "effective_density_of_conduction_states_at_300_K_per_cm3": 1.6e+21, "conduction_bottom_at": "near k = (0.39, 0.27, 0.46)", "distance_to_the_next_conduction_band_eV": 0.0, "hole_mass_mₑ": 22, "hole_masses_by_direction_mₑ": {"at 13° from [1−11]": 11, "at 26° from the normal to the bc plane": 32, "at 18° from [111]": "over 50"}, "hole_density_of_states_mass_mₑ": 15, "effective_density_of_valence_states_at_300_K_per_cm3": 1.5e+21, "valence_top_at": "zone-boundary point k = (0, 0.5, 0)", "distance_to_the_next_valence_band_eV": 0.0}, "ground_state": {"method": "r²SCAN+rVV10", "program": "dft", "energy_above_hull_meV_per_atom": 190, "magnetic_order": "none"}, "notes_on_the_results": {"notes": ["Electrons, whose edge lies at a point near k = (0.39, 0.27, 0.46): 9.13 mₑ at 23° from [1−10], 60 at 14° from [10−1] and 83 at 22° from [110], with a harmonic mean of 21.7. Their density-of-states mass, with all bands and valleys, is 15.8 mₑ. At the edge's own wavevector, the next band lies 0.07 eV higher. Among the states within 0.1 eV of the edge, that vertical distance falls to zero.", "Holes, whose edge lies at the zone-boundary point k = (0, 0.5, 0): 10.7 mₑ at 13° from [1−11], 32.4 at 26° from the normal to the bc plane and 85 at 18° from [111], with a harmonic mean of 22.0. Their density-of-states mass, with all bands and valleys, is 15.5 mₑ. At the edge's own wavevector, the next band lies 0.05 eV lower. Among the states within 0.1 eV of the edge, that vertical distance falls to zero.", "HSE06 puts the valence top near k = (0.39, 0.27, 0.46), so the holes' masses may differ from these.", "The remaining notes are on the crystal's structure and ground state.", "Its volume ends 9% smaller than in the measured structure from which it began. The calculation leaves out thermal and zero-point expansion."], "on_the_method": {"known_error": "We have no test on crystals of molecules or on bands as narrow as its electrons' and holes', whose masses depend strongly on the functional, and whose real carriers often hop as small polarons."}}, "run_times": {"this_property": ["r²SCAN+rVV10 single point with band energies, 5 runs (72 atoms, 18 k-points): from 5 s (bands at 2 k-points) to 85 s (bands at 297 k-points) on 16 vCPUs, summing to 3.0 min.", "BoltzTraP2, band interpolation and Boltzmann transport (72 atoms, 9 bands, 303 irreducible k-points): 3 s on 4 vCPUs (Intel Xeon).", "Together these used 48 vCPU-minutes."]}}